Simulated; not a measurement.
{"formula": "Sr2Cu6Sb5", "space_group": "I4/mmm", "property": "relaxed structure and formation energy", "method": {"name": "r²SCAN", "program": "dft", "known_error": "On compounds other than oxides and halides in our tests, it missed measured formation enthalpies by 0.06 eV per atom and volumes by 1.6% on average. Its competing phases and elements may have used any of our builds. Put on one zero, their energies agreed within 0.13 meV per atom in nine of ten, but about one magnetic run in fifty ended in another state."}, "notes": ["A learned potential took the relaxation's first steps, and DFT finished it. No distortion of lower symmetry was looked for, except any that an order of spins or orbitals brings, so the crystal may be unstable against one.", "The values with spin–orbit coupling rest on a further run, with no atom moved. All the others leave it out.", "The hull is built from a list of measured and predicted phases of these elements, in the same method. Most of those were relaxed by a learned potential and then loosely by DFT, which in a few left the potential's cell as it was.", "In our tests the cohesive energies of 22 transition metals missed by 0.4 eV per atom on average, and a compound carries its elements' errors in proportion.", "The states at the Fermi level are averaged over about 0.1 eV.", "A label such as Cu1 counts that element's sites, in the structure's order.", "The formation energy is relative to fcc Sr (ferromagnetic in r²SCAN, unlike the real metal; the moments lower that metal by about 8 meV per Sr atom), fcc Cu and rhombohedral Sb.", "Our list of phases has no other structure of this formula, so none was compared."], "values": {"formation_energy_eV_per_atom": -0.325, "energy_above_hull_meV_per_atom": 62, "cohesive_energy_eV_per_atom": 3.38, "band_gap_eV": 0.0, "states_at_fermi_level_per_eV_per_atom": 0.23, "unenhanced_sommerfeld_coefficient_mJ_per_K2_per_mol_of_atoms": 0.55, "density_g_per_cm3": 6.85, "volume_Å3_per_atom": 21.72, "magnetic_order": "none", "formation_energy_with_spin_orbit_eV_per_atom": -0.324, "band_gap_with_spin_orbit_eV": 0.0, "states_at_fermi_level_with_spin_orbit_per_eV_per_atom": 0.22, "dimensions_of_bonding": 3, "is_polar": false, "nearest_neighbours_Å": {"Cu–Sb": 2.61, "Sr–Sb": 3.48}, "neighbours": {"Sr": "8 Sb (4 at 3.48 and 4 at 3.56 Å) and 8 Cu (4 at 3.49 and 4 at 3.66 Å) [1 more Sb at 4.01 Å]", "Cu1": "4 Sb at 2.62 Å, 4 Cu at 3.20 Å and 4 Sr at 3.66 Å", "Cu2": "4 Sb (2 at 2.61 and 2 at 2.64 Å), 5 Cu (1 at 2.71 and 4 at 3.20 Å) and 2 Sr at 3.49 Å", "Sb1": "8 Cu at 2.64 Å [cube]", "Sb2": "4 Cu at 2.62 Å, 1 Sb at 2.90 Å and 4 Sr at 3.56 Å [1 more Sr at 4.20 Å]", "Sb3": "4 Cu at 2.61 Å, 1 Sb at 2.90 Å and 4 Sr at 3.48 Å"}, "lowest_mixture_of_other_formulas": [{"formula": "SrCu2Sb2", "space_group": "P4/nmm", "share_of_atoms": 0.769, "formation_energy_eV_per_atom": -0.503, "structure_is_from": "the Materials Project"}, {"formula": "Cu", "share_of_atoms": 0.154}, {"formula": "Sb", "share_of_atoms": 0.077}], "energy_above_that_mixture_meV_per_atom": 62}, "structure": {"cell": {"a": 4.529, "c": 27.531}, "sites": [["Sr", "4e", 0, 0, 0.1455], ["Cu", "4d", 0, 0.5, 0.25], ["Cu", "8g", 0, 0.5, 0.0492], ["Sb", "2a", 0, 0, 0], ["Sb", "4e", 0, 0, 0.2982], ["Sb", "4e", 0, 0, 0.4036]], "relaxed_in": "r²SCAN", "before_relaxation": {"source": "a guess, made by putting other elements into another crystal's structure, and relaxing or resizing it with learned potentials", "space_group": "I4/mmm", "cell": {"a": 4.544, "c": 27.396}, "sites": [["Sr", "4e", 0, 0, 0.1465], ["Cu", "4d", 0, 0.5, 0.25], ["Cu", "8g", 0, 0.5, 0.0493], ["Sb", "2a", 0, 0, 0], ["Sb", "4e", 0, 0, 0.2974], ["Sb", "4e", 0, 0, 0.4039]]}}, "notes_on_the_results": {"notes": ["The relaxed crystal is itself among the listed phases, one built by analogy with a form of Sr₂Cu₆P₅.", "No lower state came from starting with parallel spins."]}, "run_times": {"relaxation_and_ground_state": ["The learned potential PET-MAD, first guess at the structure, which DFT may not use (13 atoms): 12 s on 4 vCPUs (AMD EPYC).", "r²SCAN single point, 5 runs (13 atoms): from 14 s (49 k-points, spin-polarised) to 32 s (324 k-points) on 4 vCPUs (Intel Xeon), summing to 1.7 min.", "r²SCAN relaxation (13 atoms, 128 k-points, 5 steps): 18 s on 16 vCPUs (Intel Xeon).", "r²SCAN single point with band energies (13 atoms, 144 k-points, bands at 87 k-points): 17 s on 16 vCPUs (Intel Xeon).", "r²SCAN single point with density of states (13 atoms, 147 k-points, 1,176-point k-mesh for the density of states): 22 s on 16 vCPUs (Intel Xeon).", "r²SCAN+SOC single point with density of states (13 atoms, 147 k-points, 1,176-point k-mesh for the density of states): 62 s on 16 vCPUs (Intel Xeon).", "Together these used 39 vCPU-minutes."]}}